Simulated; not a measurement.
{"material": "amorphous GeO₂ on InP", "family": "amorphous insulators on silicon, germanium and other cubic channels", "design": {"channel": "InP", "host": "Ge", "guest": null, "share": 0.2, "nitrogen": 0}, "what": "one periodic stack of amorphous GeO₂ and InP(001), with two interfaces", "formula": "In48Ge53O118P40", "method": "A stack is periodic, with two abrupt interfaces on InP(001), and has no native oxide, interlayer, hydrogen or fixed charge. Both of the channel's faces end in In. The insulator has just enough extra anions to take the electrons of the faces' cut bonds. The insulator was melted and quenched between the faces by the learned potential PET-MAD, with every mass set to 25 u, under restraints that keep the channel whole, its back bonds free of anions, the anions apart and the film unpolarised. Then r²SCAN relaxed it for up to about eight steps at one k-point, with the channel's inner planes held, and lined up the two sides by the potentials at their atoms. The insulator's edges are medians over 6 cells of the glass alone, which PET-MAD quenched and r²SCAN relaxed. They are from PBE0 with 1/ε∞ of exact exchange, in one snapshot of PET-MAD's zero-point and 300 K vibrations. The channel's edges are HSE06's at r²SCAN's lattice, with the valence edge raised as spin–orbit coupling raises r²SCAN's. The code is our DFT code, but for the channel's lattice and spin–orbit shift and the glass's ε∞, which are VASP's.", "check_against_measurements": {"summary": "This method failed its check, against internal photoemission from one group on 12 channels and photoemission from seven groups on silicon. Between channels, a change in the insulator's conduction edge over the channel's valence edge was 0.68 eV off (root mean square), where 0.5 was allowed and predicting no change gives 0.70. A change of insulator was 0.69 eV off for electrons, against 0.64, and 0.87 for holes, against 0.92. Without silica, both were about twice as far off as predicting no change. Against internal photoemission, the conduction edges of insulators other than silica lay 0.5 eV too low on silicon, on average, and 0.5 eV too high on germanium. Barriers for holes were 0.7 eV too high on average, and Al₂O₃'s and HfO₂'s on silicon 0.9 to 2.3 eV too high. Nine of the alloy channels weren't compared, SiGe among them. The channel's gap, which the barrier for electrons subtracts, is unchecked, as are the density, the permittivity and the bonds.", "properties": {}}, "caveats": ["The potential feels no long-range field, and it sets where the ions near the interface end up, and so the interface's dipole. Melting eight pairs again in r²SCAN moved their mean barriers by up to 0.7 eV, and the standard errors leave that out.", "A stack has a gap if r²SCAN gives it over 0.3 eV at its one k-point. The others are averaged in, and the mean is unsound if they are the majority.", "By our own rule, a cell is partly crystallised if its cations' strongest Bragg peak is over half a perfect crystal's. Glassy ones have 0.15 to 0.4 of it, and some lie between.", "The hybrid's gaps of these glasses can miss those of real films by about 2 eV either way. Silica's is 9.9 eV against a measured 8.9 (Afanas'ev and Stesmans, 2000)."], "this_stack": {"electron_barrier_ev": 0.168, "hole_barrier_ev": 5.148, "r2scan_gap_at_one_k_point_ev": 0.493}, "mean_of_all_stacks": {"electron_barrier_ev": 1.471, "hole_barrier_ev": 3.845, "percent_with_a_gap": 70.0}, "partly_crystallised": false, "strongest_bragg_peak_of_the_cations": 0.137, "mean_atom_of_the_channel_faces": {"bonds_to_insulator_anions": 2.75, "bonds_to_insulator_cations": 0.312, "bonds_along_the_face": 0.0, "share_with_under_four_bonds": 0.0}, "largest_force_left_ev_angstrom": 0.065, "quench_ps": 14.4, "structure_from_learned_potential": {"lattice_angstrom": [[11.81, 0.0, 0.0], [0.0, 11.81, 0.0], [0.0, 0.0, 35.827]], "sites_fractional": [["In", 0.9851, 0.9848, 0.4221], ["In", 0.2502, 0.2026, 0.4206], ["In", 0.0221, 0.4816, 0.4065], ["In", 0.2487, 0.7417, 0.4004], ["In", 0.5027, 0.0264, 0.4217], ["In", 0.7439, 0.2455, 0.3988], ["In", 0.5413, 0.5461, 0.4167], ["In", 0.7678, 0.7617, 0.408], ["P", 0.1402, 0.3479, 0.3697], ["P", 0.3813, 0.1211, 0.3716], ["P", 0.1369, 0.8946, 0.373], ["P", 0.3915, 0.6177, 0.3704], ["P", 0.6172, 0.3895, 0.3721], ["P", 0.888, 0.1215, 0.3702], ["P", 0.6188, 0.8856, 0.3749], ["P", 0.8805, 0.6054, 0.372], ["In", 0.0009, 0.2507, 0.3285], ["In", 0.2565, 0.0035, 0.3285], ["In", 0.9867, 0.7705, 0.341], ["In", 0.2464, 0.4934, 0.3295], ["In", 0.4979, 0.2529, 0.3299], ["In", 0.7524, 0.9964, 0.3322], ["In", 0.5068, 0.759, 0.3307], ["In", 0.7528, 0.5012, 0.3287], ["P", 0.125, 0.125, 0.2884], ["P", 0.375, 0.375, 0.2884], ["P", 0.125, 0.625, 0.2884], ["P", 0.375, 0.875, 0.2884], ["P", 0.625, 0.125, 0.2884], ["P", 0.875, 0.375, 0.2884], ["P", 0.625, 0.625, 0.2884], ["P", 0.875, 0.875, 0.2884], ["In", 0.0, 0.0, 0.2472], ["In", 0.25, 0.25, 0.2472], ["In", 0.0, 0.5, 0.2472], ["In", 0.25, 0.75, 0.2472], ["In", 0.5, 0.0, 0.2472], ["In", 0.75, 0.25, 0.2472], ["In", 0.5, 0.5, 0.2472], ["In", 0.75, 0.75, 0.2472], ["P", 0.125, 0.375, 0.206], ["P", 0.375, 0.125, 0.206], ["P", 0.125, 0.875, 0.206], ["P", 0.375, 0.625, 0.206], ["P", 0.625, 0.375, 0.206], ["P", 0.875, 0.125, 0.206], ["P", 0.625, 0.875, 0.206], ["P", 0.875, 0.625, 0.206], ["In", 0.0, 0.25, 0.1648], ["In", 0.25, 0.0, 0.1648], ["In", 0.0, 0.75, 0.1648], ["In", 0.25, 0.5, 0.1648], ["In", 0.5, 0.25, 0.1648], ["In", 0.75, 0.0, 0.1648], ["In", 0.5, 0.75, 0.1648], ["In", 0.75, 0.5, 0.1648], ["P", 0.125, 0.125, 0.1236], ["P", 0.375, 0.375, 0.1236], ["P", 0.125, 0.625, 0.1236], ["P", 0.375, 0.875, 0.1236], ["P", 0.625, 0.125, 0.1236], ["P", 0.875, 0.375, 0.1236], ["P", 0.625, 0.625, 0.1236], ["P", 0.875, 0.875, 0.1236], ["In", 0.9974, 0.0045, 0.0827], ["In", 0.238, 0.2619, 0.0848], ["In", 0.997, 0.5053, 0.0829], ["In", 0.2597, 0.7415, 0.0829], ["In", 0.5007, 0.0025, 0.0821], ["In", 0.75, 0.2474, 0.0815], ["In", 0.4921, 0.5058, 0.0819], ["In", 0.7427, 0.7571, 0.0817], ["P", 0.118, 0.3817, 0.0422], ["P", 0.3633, 0.1338, 0.0471], ["P", 0.1317, 0.8765, 0.0479], ["P", 0.3961, 0.6439, 0.0396], ["P", 0.6127, 0.3676, 0.0413], ["P", 0.8878, 0.1389, 0.0401], ["P", 0.6255, 0.8848, 0.0384], ["P", 0.8803, 0.6416, 0.0408], ["In", 0.021, 0.2518, 0.9909], ["In", 0.2621, 0.9931, 0.0047], ["In", 0.0132, 0.77, 0.0009], ["In", 0.2486, 0.522, 0.0101], ["In", 0.4563, 0.2663, 0.0013], ["In", 0.7739, 0.0006, 0.0018], ["In", 0.5172, 0.8586, 0.9759], ["In", 0.7546, 0.4968, 0.0121], ["O", 0.623, 0.2215, 0.7257], ["O", 0.5433, 0.8055, 0.6933], ["O", 0.778, 0.0268, 0.7365], ["Ge", 0.8502, 0.2947, 0.5709], ["Ge", 0.3993, 0.3358, 0.7948], ["O", 0.8149, 0.7319, 0.601], ["O", 0.0039, 0.3705, 0.7911], ["Ge", 0.1648, 0.6327, 0.4724], ["O", 0.0162, 0.9521, 0.7448], ["O", 0.1011, 0.2381, 0.6452], ["Ge", 0.3329, 0.0527, 0.6658], ["Ge", 0.2259, 0.765, 0.9537], ["Ge", 0.9796, 0.516, 0.7952], ["O", 0.1472, 0.8534, 0.8054], ["Ge", 0.2192, 0.2261, 0.6149], ["Ge", 0.7608, 0.1176, 0.4683], ["O", 0.1597, 0.651, 0.9775], ["O", 0.9481, 0.1494, 0.7772], ["Ge", 0.221, 0.3408, 0.8651], ["O", 0.4421, 0.891, 0.4522], ["O", 0.7747, 0.2879, 0.8086], ["Ge", 0.3216, 0.4275, 0.4769], ["O", 0.6713, 0.8847, 0.8842], ["O", 0.8895, 0.338, 0.5262], ["Ge", 0.751, 0.6157, 0.4838], ["O", 0.5026, 0.7112, 0.8778], ["O", 0.6178, 0.7405, 0.9483], ["O", 0.3674, 0.0775, 0.7118], ["O", 0.3648, 0.8486, 0.7418], ["O", 0.929, 0.4769, 0.9127], ["O", 0.8646, 0.5698, 0.6598], ["O", 0.1031, 0.8526, 0.9543], ["O", 0.4589, 0.4948, 0.4685], ["O", 0.9304, 0.8111, 0.5395], ["Ge", 0.3445, 0.5624, 0.7643], ["Ge", 0.5352, 0.4895, 0.5131], ["Ge", 0.8889, 0.2837, 0.7772], ["Ge", 0.1679, 0.0781, 0.8875], ["Ge", 0.0231, 0.9989, 0.9523], ["O", 0.0436, 0.0405, 0.5271], ["O", 0.276, 0.7377, 0.9085], ["O", 0.7526, 0.6709, 0.7983], ["Ge", 0.6315, 0.7488, 0.9005], ["O", 0.4499, 0.5424, 0.5499], ["Ge", 0.6227, 0.2297, 0.5361], ["O", 0.7081, 0.1301, 0.5133], ["O", 0.307, 0.3994, 0.8999], ["O", 0.1795, 0.0508, 0.8407], ["Ge", 0.9633, 0.7907, 0.4919], ["O", 0.2792, 0.0264, 0.9145], ["O", 0.0443, 0.0137, 0.9035], ["O", 0.8376, 0.7383, 0.4683], ["O", 0.6653, 0.6486, 0.439], ["O", 0.5528, 0.0091, 0.7559], ["Ge", 0.8894, 0.6839, 0.5616], ["Ge", 0.4158, 0.7494, 0.7095], ["Ge", 0.2817, 0.3296, 0.9432], ["O", 0.1588, 0.2415, 0.7221], ["O", 0.0509, 0.6692, 0.4993], ["O", 0.6077, 0.723, 0.5667], ["O", 0.2722, 0.3683, 0.4374], ["O", 0.4224, 0.4827, 0.796], ["Ge", 0.7478, 0.5863, 0.8386], ["Ge", 0.1601, 0.0449, 0.4957], ["O", 0.8658, 0.3984, 0.6052], ["O", 0.3291, 0.0283, 0.7873], ["O", 0.6435, 0.8734, 0.6255], ["O", 0.249, 0.5869, 0.6188], ["O", 0.2695, 0.7396, 0.4613], ["O", 0.1422, 0.3315, 0.9567], ["O", 0.4889, 0.1633, 0.5384], ["O", 0.9368, 0.2627, 0.8727], ["O", 0.4122, 0.9463, 0.6453], ["Ge", 0.0015, 0.8217, 0.7223], ["Ge", 0.2561, 0.9441, 0.8195], ["O", 0.7061, 0.2547, 0.5758], ["O", 0.2397, 0.1614, 0.5141], ["Ge", 0.6484, 0.3665, 0.8043], ["O", 0.6529, 0.4739, 0.8381], ["O", 0.2356, 0.5289, 0.4975], ["O", 0.9159, 0.9192, 0.9762], ["O", 0.6649, 0.9939, 0.9565], ["O", 0.4337, 0.0267, 0.9777], ["O", 0.0061, 0.4112, 0.4593], ["O", 0.7039, 0.6246, 0.7175], ["Ge", 0.094, 0.9122, 0.6414], ["O", 0.8669, 0.7796, 0.7366], ["O", 0.3092, 0.7374, 0.6763], ["Ge", 0.291, 0.7239, 0.6283], ["Ge", 0.855, 0.1917, 0.9079], ["O", 0.7808, 0.4792, 0.4656], ["Ge", 0.966, 0.4076, 0.8723], ["O", 0.9282, 0.1429, 0.9483], ["Ge", 0.6439, 0.0758, 0.724], ["O", 0.2376, 0.3649, 0.601], ["O", 0.2893, 0.6736, 0.7899], ["O", 0.1825, 0.1188, 0.5848], ["O", 0.282, 0.4065, 0.6767], ["Ge", 0.8232, 0.4208, 0.9426], ["O", 0.1074, 0.73, 0.7378], ["O", 0.1707, 0.2248, 0.8905], ["O", 0.6189, 0.607, 0.5067], ["O", 0.1039, 0.4317, 0.8572], ["O", 0.5286, 0.2811, 0.8109], ["O", 0.1354, 0.6122, 0.425], ["O", 0.852, 0.0097, 0.4618], ["O", 0.6134, 0.3643, 0.5151], ["O", 0.0666, 0.6252, 0.8086], ["Ge", 0.393, 0.8065, 0.8875], ["Ge", 0.945, 0.5113, 0.623], ["O", 0.8285, 0.5974, 0.528], ["O", 0.651, 0.4294, 0.7599], ["O", 0.8199, 0.2555, 0.4555], ["O", 0.3757, 0.3424, 0.5125], ["O", 0.8429, 0.3117, 0.7314], ["O", 0.536, 0.1006, 0.9022], ["O", 0.1322, 0.0907, 0.4492], ["O", 0.6339, 0.6274, 0.6414], ["O", 0.9895, 0.6019, 0.5871], ["Ge", 0.4177, 0.0618, 0.9299], ["O", 0.8896, 0.5065, 0.8379], ["Ge", 0.0408, 0.0814, 0.5737], ["O", 0.2558, 0.9357, 0.5069], ["O", 0.1179, 0.0789, 0.9802], ["O", 0.3268, 0.8319, 0.9819], ["Ge", 0.2575, 0.3556, 0.7219], ["O", 0.4346, 0.6167, 0.7299], ["O", 0.0459, 0.8853, 0.4679], ["O", 0.0633, 0.4704, 0.6494], ["O", 0.7627, 0.3002, 0.9219], ["O", 0.3365, 0.1787, 0.6412], ["O", 0.4148, 0.7696, 0.5219], ["O", 0.176, 0.0257, 0.6697], ["O", 0.0128, 0.8389, 0.6738], ["Ge", 0.4079, 0.9887, 0.749], ["Ge", 0.2058, 0.4603, 0.6378], ["Ge", 0.4665, 0.6899, 0.5583], ["O", 0.1912, 0.8299, 0.6176], ["Ge", 0.8017, 0.6558, 0.7517], ["O", 0.3542, 0.4048, 0.9796], ["O", 0.9389, 0.1827, 0.5833], ["O", 0.6498, 0.1271, 0.4347], ["Ge", 0.7235, 0.5605, 0.6735], ["Ge", 0.5533, 0.9144, 0.6602], ["O", 0.9621, 0.1192, 0.6955], ["O", 0.6092, 0.0387, 0.6783], ["Ge", 0.3809, 0.1931, 0.5051], ["O", 0.0094, 0.9799, 0.6091], ["Ge", 0.92, 0.0622, 0.7391], ["O", 0.7744, 0.0858, 0.8883], ["O", 0.2857, 0.3003, 0.8237], ["Ge", 0.6717, 0.7359, 0.6096], ["O", 0.3559, 0.8731, 0.8461], ["O", 0.7368, 0.659, 0.8798], ["O", 0.3717, 0.2987, 0.7479], ["O", 0.4018, 0.1499, 0.4589], ["Ge", 0.0972, 0.1634, 0.6861], ["O", 0.7251, 0.5189, 0.956], ["O", 0.9022, 0.858, 0.3907], ["O", 0.3821, 0.2142, 0.947], ["O", 0.8867, 0.3804, 0.9852], ["Ge", 0.3516, 0.8439, 0.486], ["Ge", 0.1524, 0.7226, 0.7843], ["O", 0.4098, 0.7411, 0.6007], ["Ge", 0.7001, 0.3468, 0.7222], ["O", 0.4554, 0.902, 0.9192], ["Ge", 0.8791, 0.3774, 0.4796], ["Ge", 0.6583, 0.0133, 0.9079], ["O", 0.6815, 0.4183, 0.6804], ["O", 0.9002, 0.5449, 0.7557], ["O", 0.2275, 0.4799, 0.7482]]}, "structure_after_r2scan": {"lattice_angstrom": [[11.81, 0.0, 0.0], [0.0, 11.81, 0.0], [0.0, 0.0, 35.827]], "sites_fractional": [["In", 0.9763, 0.9798, 0.4197], ["In", 0.2405, 0.2019, 0.4174], ["In", 0.018, 0.4759, 0.4066], ["In", 0.2426, 0.7368, 0.3985], ["In", 0.4954, 0.0209, 0.421], ["In", 0.7379, 0.2427, 0.398], ["In", 0.534, 0.5396, 0.4149], ["In", 0.7632, 0.7564, 0.4062], ["P", 0.1358, 0.3453, 0.369], ["P", 0.378, 0.1189, 0.3711], ["P", 0.1333, 0.8921, 0.3727], ["P", 0.3867, 0.6146, 0.3694], ["P", 0.6133, 0.3862, 0.3712], ["P", 0.8835, 0.1211, 0.3699], ["P", 0.6126, 0.8819, 0.3755], ["P", 0.8794, 0.6018, 0.3722], ["In", 0.9973, 0.248, 0.3276], ["In", 0.2541, 0.0009, 0.3281], ["In", 0.9853, 0.7659, 0.3396], ["In", 0.2437, 0.4905, 0.3288], ["In", 0.4952, 0.2494, 0.3292], ["In", 0.749, 0.9922, 0.3324], ["In", 0.5039, 0.7565, 0.3301], ["In", 0.751, 0.4989, 0.3285], ["P", 0.125, 0.125, 0.2884], ["P", 0.375, 0.375, 0.2884], ["P", 0.125, 0.625, 0.2884], ["P", 0.375, 0.875, 0.2884], ["P", 0.625, 0.125, 0.2884], ["P", 0.875, 0.375, 0.2884], ["P", 0.625, 0.625, 0.2884], ["P", 0.875, 0.875, 0.2884], ["In", 0.0, 0.0, 0.2472], ["In", 0.25, 0.25, 0.2472], ["In", 0.0, 0.5, 0.2472], ["In", 0.25, 0.75, 0.2472], ["In", 0.5, 0.0, 0.2472], ["In", 0.75, 0.25, 0.2472], ["In", 0.5, 0.5, 0.2472], ["In", 0.75, 0.75, 0.2472], ["P", 0.125, 0.375, 0.206], ["P", 0.375, 0.125, 0.206], ["P", 0.125, 0.875, 0.206], ["P", 0.375, 0.625, 0.206], ["P", 0.625, 0.375, 0.206], ["P", 0.875, 0.125, 0.206], ["P", 0.625, 0.875, 0.206], ["P", 0.875, 0.625, 0.206], ["In", 0.0, 0.25, 0.1648], ["In", 0.25, 0.0, 0.1648], ["In", 0.0, 0.75, 0.1648], ["In", 0.25, 0.5, 0.1648], ["In", 0.5, 0.25, 0.1648], ["In", 0.75, 0.0, 0.1648], ["In", 0.5, 0.75, 0.1648], ["In", 0.75, 0.5, 0.1648], ["P", 0.125, 0.125, 0.1236], ["P", 0.375, 0.375, 0.1236], ["P", 0.125, 0.625, 0.1236], ["P", 0.375, 0.875, 0.1236], ["P", 0.625, 0.125, 0.1236], ["P", 0.875, 0.375, 0.1236], ["P", 0.625, 0.625, 0.1236], ["P", 0.875, 0.875, 0.1236], ["In", 0.997, 0.0044, 0.0824], ["In", 0.24, 0.2602, 0.0843], ["In", 0.9991, 0.5024, 0.0827], ["In", 0.2605, 0.7406, 0.0828], ["In", 0.5011, 0.0017, 0.0818], ["In", 0.7509, 0.2462, 0.0813], ["In", 0.4922, 0.5049, 0.082], ["In", 0.7432, 0.7559, 0.0817], ["P", 0.1197, 0.379, 0.0404], ["P", 0.3644, 0.1325, 0.0451], ["P", 0.1308, 0.8745, 0.0471], ["P", 0.3989, 0.6443, 0.0388], ["P", 0.6108, 0.3647, 0.0401], ["P", 0.8862, 0.1367, 0.0382], ["P", 0.6215, 0.8799, 0.0368], ["P", 0.8803, 0.6393, 0.0402], ["In", 0.0204, 0.2486, 0.99], ["In", 0.2606, 0.9902, 0.0039], ["In", 0.0118, 0.7666, 0.0007], ["In", 0.2511, 0.5218, 0.0102], ["In", 0.4543, 0.2669, 0.9991], ["In", 0.7705, 0.9956, 0.001], ["In", 0.5134, 0.8556, 0.9734], ["In", 0.7533, 0.4955, 0.0118], ["O", 0.606, 0.2061, 0.7191], ["O", 0.5233, 0.784, 0.6888], ["O", 0.7582, 0.0081, 0.729], ["Ge", 0.8388, 0.282, 0.5686], ["Ge", 0.3822, 0.3174, 0.7913], ["O", 0.8061, 0.719, 0.5976], ["O", 0.987, 0.352, 0.7861], ["Ge", 0.1611, 0.6312, 0.4715], ["O", 0.9953, 0.9323, 0.7389], ["O", 0.0874, 0.2219, 0.641], ["Ge", 0.3166, 0.032, 0.6617], ["Ge", 0.2235, 0.7592, 0.9533], ["Ge", 0.9616, 0.497, 0.7915], ["O", 0.1316, 0.8379, 0.7994], ["Ge", 0.2063, 0.2075, 0.6109], ["Ge", 0.7529, 0.1089, 0.4667], ["O", 0.158, 0.6453, 0.9769], ["O", 0.9288, 0.1293, 0.7715], ["Ge", 0.202, 0.3298, 0.8617], ["O", 0.4469, 0.8904, 0.4569], ["O", 0.7559, 0.268, 0.8029], ["Ge", 0.313, 0.4241, 0.4765], ["O", 0.6653, 0.876, 0.8804], ["O", 0.885, 0.3272, 0.5252], ["Ge", 0.7427, 0.6068, 0.4809], ["O", 0.4925, 0.707, 0.873], ["O", 0.6054, 0.7324, 0.944], ["O", 0.3446, 0.0547, 0.7082], ["O", 0.3515, 0.8299, 0.7397], ["O", 0.914, 0.4694, 0.9095], ["O", 0.8541, 0.5554, 0.657], ["O", 0.102, 0.8481, 0.9536], ["O", 0.4517, 0.4865, 0.4671], ["O", 0.9231, 0.8025, 0.5376], ["Ge", 0.3247, 0.5413, 0.7595], ["Ge", 0.5282, 0.4788, 0.5112], ["Ge", 0.8724, 0.2649, 0.7727], ["Ge", 0.1543, 0.0696, 0.8835], ["Ge", 0.0212, 0.9928, 0.9515], ["O", 0.0313, 0.0341, 0.523], ["O", 0.2696, 0.7308, 0.9075], ["O", 0.7352, 0.6532, 0.793], ["Ge", 0.6204, 0.7418, 0.8966], ["O", 0.4453, 0.5322, 0.5486], ["Ge", 0.6121, 0.2196, 0.5341], ["O", 0.6981, 0.1206, 0.5117], ["O", 0.294, 0.3841, 0.895], ["O", 0.1556, 0.0303, 0.837], ["Ge", 0.956, 0.7844, 0.4896], ["O", 0.2811, 0.0333, 0.9044], ["O", 0.0396, 0.9988, 0.9023], ["O", 0.8309, 0.7299, 0.4667], ["O", 0.6594, 0.6407, 0.4373], ["O", 0.534, 0.9969, 0.752], ["Ge", 0.8835, 0.6732, 0.5583], ["Ge", 0.3957, 0.7321, 0.7061], ["Ge", 0.2769, 0.3246, 0.9408], ["O", 0.1414, 0.2194, 0.7174], ["O", 0.0452, 0.6644, 0.498], ["O", 0.5948, 0.724, 0.5632], ["O", 0.2588, 0.3647, 0.4379], ["O", 0.4079, 0.4639, 0.7899], ["Ge", 0.7313, 0.5722, 0.8344], ["Ge", 0.1528, 0.0441, 0.4933], ["O", 0.8569, 0.385, 0.6032], ["O", 0.3114, 0.0121, 0.7845], ["O", 0.6368, 0.857, 0.6248], ["O", 0.2408, 0.5676, 0.6165], ["O", 0.2646, 0.7389, 0.4598], ["O", 0.1357, 0.316, 0.9506], ["O", 0.4775, 0.1569, 0.5377], ["O", 0.9123, 0.2558, 0.8683], ["O", 0.3942, 0.9251, 0.6408], ["Ge", 0.9853, 0.8012, 0.7167], ["Ge", 0.2378, 0.9274, 0.8169], ["O", 0.6945, 0.2464, 0.574], ["O", 0.2289, 0.1595, 0.5138], ["Ge", 0.6323, 0.3504, 0.7997], ["O", 0.637, 0.459, 0.8327], ["O", 0.2327, 0.5298, 0.4974], ["O", 0.9136, 0.9152, 0.9754], ["O", 0.6628, 0.9816, 0.9539], ["O", 0.4275, 0.0222, 0.9734], ["O", 0.0009, 0.4036, 0.4592], ["O", 0.6873, 0.6058, 0.7125], ["Ge", 0.0791, 0.8918, 0.6358], ["O", 0.8512, 0.7568, 0.7301], ["O", 0.2866, 0.7276, 0.6735], ["Ge", 0.2783, 0.7064, 0.6254], ["Ge", 0.8461, 0.1828, 0.9069], ["O", 0.7736, 0.4687, 0.4639], ["Ge", 0.9506, 0.3971, 0.87], ["O", 0.928, 0.1378, 0.9454], ["Ge", 0.6234, 0.0605, 0.7192], ["O", 0.226, 0.3465, 0.5976], ["O", 0.2696, 0.652, 0.785], ["O", 0.1672, 0.0977, 0.5824], ["O", 0.2692, 0.3833, 0.6733], ["Ge", 0.815, 0.4116, 0.9422], ["O", 0.0924, 0.7122, 0.7327], ["O", 0.1352, 0.2146, 0.8816], ["O", 0.612, 0.5969, 0.5053], ["O", 0.0863, 0.4231, 0.8524], ["O", 0.513, 0.2641, 0.8061], ["O", 0.1323, 0.6068, 0.4244], ["O", 0.8425, 0.9995, 0.4602], ["O", 0.6062, 0.3533, 0.5122], ["O", 0.0444, 0.6112, 0.8031], ["Ge", 0.3827, 0.8, 0.885], ["Ge", 0.9354, 0.4989, 0.6201], ["O", 0.8207, 0.5864, 0.5256], ["O", 0.6352, 0.4116, 0.7549], ["O", 0.8149, 0.2463, 0.4549], ["O", 0.3678, 0.3386, 0.5121], ["O", 0.8273, 0.2917, 0.7266], ["O", 0.5352, 0.0945, 0.8995], ["O", 0.1243, 0.088, 0.4473], ["O", 0.6249, 0.6089, 0.6353], ["O", 0.9815, 0.5905, 0.5848], ["Ge", 0.413, 0.0607, 0.9262], ["O", 0.8715, 0.4912, 0.8335], ["Ge", 0.0248, 0.0662, 0.57], ["O", 0.246, 0.934, 0.5051], ["O", 0.1186, 0.0748, 0.9774], ["O", 0.3267, 0.8266, 0.9801], ["Ge", 0.2406, 0.3325, 0.7183], ["O", 0.4111, 0.5962, 0.7241], ["O", 0.0377, 0.8766, 0.4648], ["O", 0.0532, 0.4557, 0.6463], ["O", 0.754, 0.2892, 0.9227], ["O", 0.322, 0.1588, 0.6377], ["O", 0.3853, 0.7619, 0.5247], ["O", 0.1591, 0.0055, 0.6644], ["O", 0.999, 0.8178, 0.6683], ["Ge", 0.3893, 0.9717, 0.7464], ["Ge", 0.1949, 0.441, 0.6347], ["Ge", 0.456, 0.6794, 0.5563], ["O", 0.1772, 0.8093, 0.6124], ["Ge", 0.7854, 0.6351, 0.747], ["O", 0.3483, 0.4025, 0.9762], ["O", 0.9235, 0.1664, 0.5813], ["O", 0.6428, 0.1226, 0.4331], ["Ge", 0.7113, 0.5434, 0.6684], ["Ge", 0.5349, 0.894, 0.6562], ["O", 0.9446, 0.0991, 0.6899], ["O", 0.5803, 0.0223, 0.6745], ["Ge", 0.3705, 0.1893, 0.5039], ["O", 0.9939, 0.9606, 0.6042], ["Ge", 0.9, 0.043, 0.7334], ["O", 0.7704, 0.0752, 0.8863], ["O", 0.2669, 0.2892, 0.8197], ["Ge", 0.6631, 0.7229, 0.6056], ["O", 0.3376, 0.8521, 0.8417], ["O", 0.7222, 0.6479, 0.8747], ["O", 0.3536, 0.2762, 0.7446], ["O", 0.3924, 0.1468, 0.4581], ["Ge", 0.0797, 0.1437, 0.6809], ["O", 0.7175, 0.5106, 0.9555], ["O", 0.8919, 0.8578, 0.3877], ["O", 0.3792, 0.2114, 0.9435], ["O", 0.8863, 0.3774, 0.9837], ["Ge", 0.3442, 0.8412, 0.4859], ["Ge", 0.1347, 0.7058, 0.7798], ["O", 0.4036, 0.7201, 0.601], ["Ge", 0.6857, 0.33, 0.7173], ["O", 0.4468, 0.8984, 0.9148], ["Ge", 0.8731, 0.3686, 0.4785], ["Ge", 0.6539, 0.0031, 0.9057], ["O", 0.6704, 0.401, 0.6752], ["O", 0.8827, 0.5237, 0.7513], ["O", 0.2082, 0.4572, 0.7439]]}, "definitions": "The barrier for holes is the channel's valence edge less the insulator's, and that for electrons is the insulator's conduction edge less the channel's. By our own rule, the glass's valence edge passes over one filled level for every 20 anions, which in oxides usually puts it 0.2 to 0.7 eV under the highest, and with nitrogen can put it further. Its conduction edge passes over up to as many empty levels that are spread over fewer than ten atoms.", "run_times": ["r²SCAN and HSE06 on the channel's crystal in our DFT code (8 atoms): 28 s on 16 vCPUs (AMD EPYC).", "melt, quench and vibrations of the glass with PET-MAD, 6 runs (114 atoms): 2,234 to 2,953 s each on 4 vCPUs (AMD EPYC).", "r²SCAN relaxation of the glass in our DFT code, 6 runs (114 atoms): 148 to 634 s each on 16 vCPUs (AMD EPYC, Intel Xeon).", "levels of the glass in our DFT code, once with HSE06 and twice with dielectric-dependent PBE0, 6 runs (114 atoms): 408 to 4,064 s each on 16 vCPUs (AMD EPYC, Intel Xeon).", "melt and quench of the insulator on the channel with PET-MAD, 10 runs (259 atoms): 1,018 to 1,522 s each on 16 vCPUs (AMD EPYC, Intel Xeon).", "r²SCAN relaxation of the stack in our DFT code, 10 runs (259 atoms): 224 to 1,243 s each on 16 vCPUs (AMD EPYC, Intel Xeon)."]}